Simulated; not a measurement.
{"formula": "La2RhZn3Ge4", "space_group": "P-4m2", "property": "plasma frequency and Fermi velocity", "method": {"name": "r²SCAN", "program": "The DFT code and BoltzTraP2 26.3.1", "known_error": "In our tests on 28 metals, its plasma frequencies missed the measured ones by 13% in the median and were mostly too high, most of all in the magnets Fe and FeSn, at 1.7 and 2.6 times the measured."}, "notes": ["BoltzTraP2 interpolated the bands from 4609 irreducible k-points. The sums over the Fermi surface are at 300 K, without spin–orbit coupling. The plasma frequency is Drude's, unscreened. All electrons are taken to have one mean free path λ, which isn't calculated. Correlations that make electrons heavier are left out."], "values": {"plasma_frequency_eV": 3.88, "rms_fermi_velocity_1e5_m_per_s": 4.98, "resistivity_times_mean_free_path_1e-16_ohm_m2": 18.2, "lowest_plasma_frequency_eV": 3.15, "highest_plasma_frequency_eV": 4.2, "resistivity_times_mean_free_path_along_best_axis_1e-16_ohm_m2": 16.1, "resistivity_times_mean_free_path_along_worst_axis_1e-16_ohm_m2": 25.0}, "structure": {"cell": {"a": 4.349, "c": 10.25}, "sites": [["La", "2g", 0, 0.5, 0.2462], ["Rh", "1a", 0, 0, 0], ["Zn", "1b", 0.5, 0.5, 0], ["Zn", "2g", 0, 0.5, 0.6328], ["Ge", "1c", 0.5, 0.5, 0.5], ["Ge", "1d", 0, 0, 0.5], ["Ge", "2g", 0, 0.5, 0.8746]], "relaxed_in": "r²SCAN", "starting_structure": "a calculated one from the Alexandria database"}, "ground_state": {"method": "r²SCAN", "program": "dft", "energy_above_hull_meV_per_atom": 68, "magnetic_order": "none"}, "notes_on_the_results": {"notes": ["The plasma frequency is 4.20 eV in the ab plane and 3.15 along c, with a root mean square of 3.88. On their own k-mesh, these sums have 0.45 states per eV and atom at the Fermi level.", "The resistivity times λ is 16.1 × 10⁻¹⁶ Ω m² in the ab plane and 25.0 along c, with a harmonic mean of 18.2."]}, "run_times": {"this_property": ["r²SCAN single point with band energies (10 atoms, 256 k-points, bands at 50 k-points): 27 s on 4 vCPUs (AMD EPYC).", "r²SCAN single point with band energies, 12 runs (10 atoms, 256 k-points): from 11 s (bands at 115 k-points) to 2.1 min (bands at 1,536 k-points) on 16 vCPUs, summing to 8.8 min.", "BoltzTraP2, band interpolation and Boltzmann transport, 5 runs (10 atoms, 5 bands): from 4 s (50 irreducible k-points) to 21 s (1,768 irreducible k-points) on 4 vCPUs (AMD EPYC), summing to 42 s.", "BoltzTraP2, band interpolation and Boltzmann transport (10 atoms, 5 bands, 4,609 irreducible k-points): 2.4 min on 32 vCPUs (AMD EPYC).", "Together these used 3.7 vCPU-hours."]}}